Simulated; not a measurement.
{"series": "Core levels after a step on several surfaces: first MoO₂Cl₂ binds at X–H and loses Cl as HCl; and in this step H₂O replaces the grafted group's Cl with OH, releasing HCl", "what_changes": "the surface", "about": "These values are gathered from the members' own records, and the series may have further members that aren't given here. A pair of members is compared in the methods that have both. The methods disagree on it if two put it in opposite orders, each by more than any stated margin, and it's otherwise too close to tell if one is within that margin. Signs are counted likewise. A percentage is null where the mean size is within the margin. Agreement between methods doesn't show that they're right.", "quantities": [{"quantity": "Mo 3d5/2 binding energy from the clean face's vacuum level, in eV", "methods_and_checks": ["Plane-wave PAW DFT in VASP 6.6.1, as the difference of total energies with and without a core hole, corrected on a surface for the hole's periodic images. Each functional takes the same structure, which r²SCAN+rVV10 in our DFT code relaxed, mostly from a learned potential's proposal. Each element's binding energies are tied to one measured line, so the functionals' agreement on their size shows little, and it's their changes between members that test them. The runs have a frozen core, and on our test molecules r²SCAN's 2p shifts of Al, Si, P and S were on average 6 to 7% larger than all-electron PySCF's, by up to 0.6 eV, and some metals' were off by as large a share or more. A small shift whose initial- and final-state parts nearly cancel can be off by a larger one. A member with unlike atoms of an element gives the sort that its note names. Unless the quantity names an element, that atom can be of another element from one member to the next, as the one that binds comes first. Outside metals each face has its own zero, its vacuum level, so a change of binding energy between faces includes that of their potentials, and spectra wouldn't show it as it stands. Members can differ in their site and coverage, and their own records have the known errors."], "members": [{"member": "amorphous InGaZnO₄ with 6.9 OH per nm²", "note": "3d5/2 of Mo in HMoO3, bonded to 3 O, and to O of the surface; its own record has a doubt; its sort is unchecked against measurements. Its energy was slow to settle, probably as electrons drifted into a level that the hole pulls down, so every functional's value may include some or all of that transfer.", "r²SCAN": 237.32, "HSE06": 238.25, "PBEsol": 236.81}, {"member": "hydroxylated monoclinic HfO₂(-111), with 2.3 terminal OH and 2.3 bridging OH per nm²", "note": "3d5/2 of Mo in HMoO3, bonded to 3 O, and to 2 O of the surface; its own record has a doubt; its sort is unchecked against measurements. Its energy was slow to settle, probably as electrons drifted into a level that the hole pulls down, so every functional's value may include some or all of that transfer.", "r²SCAN": 237.93, "HSE06": 238.8, "PBEsol": 237.39}], "agreement": {"margin": 0.1, "all methods": {"on_each_member's_sign": {"agree": 2, "disagree": 0}, "on_each_pair's_order": {"agree": 1, "disagree": 0}}, "HSE06 against r²SCAN": {"on_each_member's_sign": {"agree": 2, "disagree": 0}, "on_each_pair's_order": {"agree": 1, "disagree": 0}, "mean_difference": 0.9, "mean_absolute_difference_as_percent_of_the_mean_size": 0.4, "mean_absolute_difference_in_changes_between_members_as_percent_of_their_mean_size": 9.8}, "PBEsol against r²SCAN": {"on_each_member's_sign": {"agree": 2, "disagree": 0}, "on_each_pair's_order": {"agree": 1, "disagree": 0}, "mean_difference": -0.525, "mean_absolute_difference_as_percent_of_the_mean_size": 0.2, "mean_absolute_difference_in_changes_between_members_as_percent_of_their_mean_size": 4.9}}}, {"quantity": "O 1s binding energy from the clean face's vacuum level, in eV", "methods_and_checks": ["Plane-wave PAW DFT in VASP 6.6.1, as the difference of total energies with and without a core hole, corrected on a surface for the hole's periodic images. Each functional takes the same structure, which r²SCAN+rVV10 in our DFT code relaxed, mostly from a learned potential's proposal. Each element's binding energies are tied to one measured line, so the functionals' agreement on their size shows little, and it's their changes between members that test them. The runs have a frozen core, and on our test molecules r²SCAN's 2p shifts of Al, Si, P and S were on average 6 to 7% larger than all-electron PySCF's, by up to 0.6 eV, and some metals' were off by as large a share or more. A small shift whose initial- and final-state parts nearly cancel can be off by a larger one. A member with unlike atoms of an element gives the sort that its note names. Unless the quantity names an element, that atom can be of another element from one member to the next, as the one that binds comes first. Outside metals each face has its own zero, its vacuum level, so a change of binding energy between faces includes that of their potentials, and spectra wouldn't show it as it stands. Members can differ in their site and coverage, and their own records have the known errors."], "members": [{"member": "amorphous InGaZnO₄ with 6.9 OH per nm²", "note": "1s of O in HMoO3, bonded to Mo, and to Ga of the surface; its sort is unchecked against measurements", "r²SCAN": 536.07, "HSE06": 536.16, "PBEsol": 536.08}, {"member": "hydroxylated monoclinic HfO₂(-111), with 2.3 terminal OH and 2.3 bridging OH per nm²", "note": "1s of O in HMoO3, bonded to Mo, and to Hf of the surface; its sort is unchecked against measurements", "r²SCAN": 535.88, "HSE06": 535.93, "PBEsol": 535.96}], "agreement": {"margin": 0.1, "all methods": {"on_each_member's_sign": {"agree": 2, "disagree": 0}, "on_each_pair's_order": {"agree": 1, "disagree": 0}}, "HSE06 against r²SCAN": {"on_each_member's_sign": {"agree": 2, "disagree": 0}, "on_each_pair's_order": {"agree": 1, "disagree": 0}, "mean_difference": 0.07, "mean_absolute_difference_as_percent_of_the_mean_size": 0.0, "mean_absolute_difference_in_changes_between_members_as_percent_of_their_mean_size": 21.1}, "PBEsol against r²SCAN": {"on_each_member's_sign": {"agree": 2, "disagree": 0}, "on_each_pair's_order": {"agree": 1, "disagree": 0}, "mean_difference": 0.045, "mean_absolute_difference_as_percent_of_the_mean_size": 0.0, "mean_absolute_difference_in_changes_between_members_as_percent_of_their_mean_size": 36.8}}}, {"quantity": "shift from the substrate's own line, of a surface atom that the species has changed, in eV", "methods_and_checks": ["Plane-wave PAW DFT in VASP 6.6.1, as the difference of total energies with and without a core hole, corrected on a surface for the hole's periodic images. Each functional takes the same structure, which r²SCAN+rVV10 in our DFT code relaxed, mostly from a learned potential's proposal. Each element's binding energies are tied to one measured line, so the functionals' agreement on their size shows little, and it's their changes between members that test them. The runs have a frozen core, and on our test molecules r²SCAN's 2p shifts of Al, Si, P and S were on average 6 to 7% larger than all-electron PySCF's, by up to 0.6 eV, and some metals' were off by as large a share or more. A small shift whose initial- and final-state parts nearly cancel can be off by a larger one. A member with unlike atoms of an element gives the sort that its note names. Unless the quantity names an element, that atom can be of another element from one member to the next, as the one that binds comes first. Outside metals each face has its own zero, its vacuum level, so a change of binding energy between faces includes that of their potentials, and spectra wouldn't show it as it stands. Members can differ in their site and coverage, and their own records have the known errors."], "members": [{"member": "amorphous InGaZnO₄ with 6.9 OH per nm²", "note": "2p3/2 of surface Ga bonded to 4 O, and to O of the species; its sort is unchecked against measurements", "r²SCAN": 0.41, "HSE06": 0.44, "PBEsol": 0.4}, {"member": "hydroxylated monoclinic HfO₂(-111), with 2.3 terminal OH and 2.3 bridging OH per nm²", "note": "4f7/2 of surface Hf bonded to 6 O, and to O of the species; its sort is unchecked against measurements", "r²SCAN": 0.15, "HSE06": 0.16, "PBEsol": 0.15}], "agreement": {"margin": 0.1, "all methods": {"on_each_member's_sign": {"agree": 2, "disagree": 0}, "on_each_pair's_order": {"agree": 1, "disagree": 0}}, "HSE06 against r²SCAN": {"on_each_member's_sign": {"agree": 2, "disagree": 0}, "on_each_pair's_order": {"agree": 1, "disagree": 0}, "mean_difference": 0.02, "mean_absolute_difference_as_percent_of_the_mean_size": 7.1, "mean_absolute_difference_in_changes_between_members_as_percent_of_their_mean_size": 7.7}, "PBEsol against r²SCAN": {"on_each_member's_sign": {"agree": 2, "disagree": 0}, "on_each_pair's_order": {"agree": 1, "disagree": 0}, "mean_difference": -0.005, "mean_absolute_difference_as_percent_of_the_mean_size": 1.8, "mean_absolute_difference_in_changes_between_members_as_percent_of_their_mean_size": 3.8}}}]}